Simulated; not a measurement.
{"formula": "ScRu2", "space_group": "P6_3/mmc", "property": "vacancy", "of": {"defect": "Ru vacancy", "site": ["Ru", "6h", 0.828, 0.656, 0.25], "charge": 0}, "method": {"name": "r²SCAN supercell, relaxed in a fixed cell", "program": "dft", "known_error": "In 25 pure metals the vacancy's energy was 0.3 eV from the measured one on average and up to 1.1 eV off; no alloy or metallic compound was checked, and of magnetic compounds only two oxides, whose O vacancies were 0.3 and 0.9 eV too high."}, "notes": ["It is in a supercell of 48 atoms that repeats every 10.0 Å.", "In the compound the chemical potential of Ru is at most its element's, and wherever it is lower, the vacancy costs less by as much.", "An element's sites are numbered in the order in which the structure lists them."], "values": {"formation_energy_with_its_atom_put_in_its_element_eV": 1.6, "the_same_with_no_atom_moved_eV": 1.91, "element_as": "hcp Ru (space group P6_3/mmc)", "change_of_net_moment_muB": 0.0}, "structure": {"cell": {"a": 5.096, "c": 8.607}, "sites": [["Sc", "4f", "1/3", "2/3", 0.0682], ["Ru", "2a", 0, 0, 0], ["Ru", "6h", 0.828, 0.656, 0.25]], "relaxed_in": "r²SCAN", "starting_structure": "a calculated one from the Materials Project"}, "ground_state": {"method": "r²SCAN", "program": "dft", "energy_above_hull_meV_per_atom": 0, "magnetic_order": "none"}, "notes_on_the_results": {"notes": ["Of the sites that DFT relaxed, the cheapest is Ru2.", "Relaxing moves the nearest atoms: 6 Ru by 0.07 Å inwards on average.", "A learned potential (PET-OMat) gave DFT its first guesses, and found no other low minimum by pushing the atoms around this vacancy. Also relaxed: Ru1, 0.84 eV higher (its largest move is Ru's 0.06 Å). That comparison is only on the relaxation's coarser k-points."]}, "run_times": {"this_property": ["The learned potential PET-OMat, relaxations of a supercell with a vacancy (47 atoms, 2 defect positions): 33 s on 16 vCPUs (AMD EPYC).", "r²SCAN relaxation in a fixed cell, 3 runs (3×3×3 k-mesh): from 29 s to 52 s (both of those: 47 atoms, 5 steps) on 16 vCPUs (AMD EPYC), summing to 2.0 min.", "r²SCAN single point, 7 runs (47 atoms): from 18 s (3×3×3 k-mesh) to 4.5 min (6×6×6 k-mesh) on 16 vCPUs, summing to 11 min.", "r²SCAN single point, 2 runs (12 atoms): 14 s (108 k-points) and 54 s (864 k-points) on 4 vCPUs (AMD EPYC).", "Together these used 3.8 vCPU-hours.", "Its runs, timed or not, include those on the perfect crystal, but not any shared ones behind its element's energy."]}}